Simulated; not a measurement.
{"formula": "Li7VN4", "space_group": "P4_2/nmc", "property": "Seebeck coefficient against doping and temperature", "of": {"carriers": "holes"}, "method": {"name": "Boltzmann equation at a constant relaxation time, on r²SCAN's bands with spin–orbit coupling", "program": "The DFT code and BoltzTraP2 26.3.1", "known_error": "In our only tests with gaps over 1 eV in r²SCAN, on three oxides and TiCoSb, whose gaps reach 2.2 eV, it fell short of all 14 measured coefficients, typically by a third."}, "notes": ["BoltzTraP2 interpolated the bands from 55 k-points that symmetry leaves distinct, and misses further points near the edges by about 1 meV.", "Each mass is that of one parabolic band with as many holes and the same conductivity or Seebeck coefficient.", "The values without an axis are for grains of all orientations side by side.", "While one sign of carrier conducts, the coefficient depends on how the relaxation time changes with energy, and not on its length. The second set of values has scattering in proportion to the density of states, which in doped crystals missed measurements by more, nearly always falling short, and sometimes had the wrong sign.", "Doping only moves the Fermi level in the static crystal's bands, which is crude at 10²¹ per cm³. Phonon drag and polarons are left out, and whether the crystal can be so doped or so heated isn't calculated.", "The remaining notes are on the crystal's structure and ground state.", "A real form can lie above another if it is made at high pressure or temperature. DFT can also misrank two forms, as r²SCAN puts rutile above anatase, and hcp Co above bcc.", "The gap in r²SCAN is typically 20 to 30% too narrow, by our tests."], "caution": "Some of these results are doubtful; see the notes after them.", "structure": {"origin_choice": 2, "cell": {"a": 6.708, "c": 4.841}, "sites": [["Li", "2a", 0.75, 0.25, 0.75], ["Li", "4d", 0.25, 0.25, 0.1696], ["Li", "8f", 0.0136, 0.9864, 0.25], ["V", "2b", 0.75, 0.25, 0.25], ["N", "8g", 0.25, 0.5251, 0.9623]], "relaxed_in": "r²SCAN", "starting_structure": "a measured one from the Crystallography Open Database"}, "values": {"net_doping_per_cm3": [1e+18, 1e+19, 1e+20, 1e+21], "seebeck_coefficient_microvolt_per_K": {"300 K": [532, 336, 154, 43], "600 K": [626, 428, 236, 90], "900 K": [690, 492, 298, 138]}, "seebeck_coefficient_with_scattering_by_density_of_states_microvolt_per_K": {"300 K": [478, 284, 112, 14], "600 K": [568, 371, 182, 30], "900 K": [621, 423, 229, 56]}, "seebeck_coefficient_by_axis_microvolt_per_K": {"a": {"300 K": [532, 336, 154, 43], "600 K": [626, 428, 236, 91], "900 K": [689, 491, 296, 134]}, "c": {"300 K": [532, 336, 154, 42], "600 K": [625, 428, 236, 87], "900 K": [698, 501, 308, 161]}}, "conductivity_over_relaxation_time_1e18_per_ohm_m_s": {"300 K": [0.022, 0.22, 2.1, 17], "600 K": [0.02, 0.2, 2.0, 16], "900 K": [0.018, 0.17, 1.7, 14]}, "conductivity_over_relaxation_time_by_axis_1e18_per_ohm_m_s": {"a": {"300 K": [0.027, 0.27, 2.7, 22], "600 K": [0.025, 0.25, 2.5, 20], "900 K": [0.022, 0.22, 2.1, 18]}, "c": {"300 K": [0.011, 0.11, 1.0, 8.6], "600 K": [0.0098, 0.098, 0.96, 7.8], "900 K": [0.0086, 0.086, 0.84, 7.0]}}, "fermi_level_below_the_valence_band_top_eV": {"300 K": [-0.1, -0.03, 0.04, 0.24], "600 K": [-0.25, -0.13, 0.0, 0.22], "900 K": [-0.43, -0.25, -0.06, 0.18]}, "conductivity_mass_in_electron_masses": {"300 K": [1.3, 1.3, 1.3, 1.6], "600 K": [1.4, 1.4, 1.4, 1.7], "900 K": [1.6, 1.6, 1.6, 2.0]}, "seebeck_mass_in_electron_masses": {"300 K": [1.4, 1.4, 1.4, 1.4], "600 K": [1.4, 1.4, 1.4, 1.6], "900 K": [1.5, 1.5, 1.6, 1.8]}, "highest_power_factor_over_relaxation_time_1e10_W_per_m_K2_s": {"300 K": 5.1, "600 K": 14, "900 K": 27}, "doping_at_that_power_factor_per_cm3": {"300 K": 1e+20, "600 K": 4e+20, "900 K": 1e+21}, "seebeck_coefficient_at_that_power_factor_microvolt_per_K": {"300 K": 136, "600 K": 135, "900 K": 138}, "gap_of_these_bands_eV": 2.62}, "ground_state": {"method": "r²SCAN", "program": "dft", "energy_above_hull_meV_per_atom": 8, "magnetic_order": "none"}, "notes_on_the_results": {"notes": ["The bands have a gap of 2.62 eV, against a gap of 2.62 eV without spin–orbit coupling.", "Within 0.3 eV of their top, the valence bands have maxima at Γ (one valley).", "The highest power factor is sought among the dopings of 10¹⁷ to 10²¹ per cm³ that give the coefficient the carriers' own sign, and leave the Fermi level within 0.5 eV of the gap. At 900 K it is still rising at one of those limits.", "The remaining notes are on the crystal's structure and ground state.", "The crystal lies 8 meV per atom above another structure of this formula, in space group Pa-3."]}, "run_times": {"this_property": ["r²SCAN+SOC single point with band energies, 2 runs (24 atoms, 48 k-points): 9 s (bands at 27 k-points) and 16 s (bands at 52 k-points) on 16 vCPUs (AMD EPYC).", "BoltzTraP2, band interpolation and Boltzmann transport (24 atoms, 12 bands, 55 irreducible k-points): 4 s on 4 vCPUs (AMD EPYC).", "BoltzTraP2, band interpolation and search for valleys (24 atoms, 12 bands, 55 irreducible k-points): 2 s on 4 vCPUs (AMD EPYC).", "Together these used 7.1 vCPU-minutes."]}}